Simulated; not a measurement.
{"property": "core-level binding energies and their shifts (XPS)", "surface": "hydroxylated wurtzite ZnO(0001), with 5.6 bridging OH per nm²", "species": "What this step leaves on the surface.", "step": "First ligand exchange, on hydroxylated wurtzite ZnO(0001), with 5.6 bridging OH per nm²: ZnEt₂ binds at O–H and loses Et as C₂H₆", "equation": "O–H* + ZnEt₂ → O–ZnEt* + C₂H₆", "notation": "A star marks what is bound to the surface. Et is ethyl.", "molecules": ["ZnEt₂, diethylzinc (DEZ)", "C₂H₆, ethane"], "structure_from": "r²SCAN+rVV10 in our DFT code relaxed it, after a search with a learned potential. In that functional the step's energy is -1.53 eV, where a negative one is downhill. That doesn't show that the step occurs, and the product may have lower forms.", "series": ["Core levels after a step on several surfaces: ZnEt₂ binds at X–H and loses Et as C₂H₆, changing the surface", "Core levels after a step on hydroxylated wurtzite ZnO(0001), with 5.6 bridging OH per nm²: ZnL₂ binds at O–H and loses L as HL, changing the ligand L", "Core levels after a step on hydroxylated wurtzite ZnO(0001), with 5.6 bridging OH per nm²: ZnEt₂ loses one Et after another, the first as it arrives from the gas, changing the number of ligands already lost"], "slab": "The slab was cut from the bulk crystal, with 4 bilayers, of which the lowest 2 are held. It has one OH for every two top Zn, at places that were sought with the learned potential PET-MAD and ranked in r²SCAN+rVV10. Its back has H on half of the O, which fills its bands. Here its cell has 54 O, 49 Zn, 16 H and 2 C in all, on 1.08 nm², which makes 0.92 of the added species per nm². The slab is undoped, so the field of the crystal's spontaneous polarisation isn't screened by carriers.", "definition": "A binding energy is the energy that takes one electron out of that atom's core shell, with the other electrons relaxed and the nuclei held, as in the main line of an X-ray photoelectron spectrum (XPS). It counts from the clean face's vacuum level, with the substrate's own lines held where they are on the clean face, as spectra are aligned in practice. A measured spectrum counts from the sample's Fermi level, and so lies several eV lower, so it's the distances between the lines here, the substrate's included, that compare with one. A shift is this line less the other, so that a positive one is a higher binding energy. Its initial-state part is the change in the depth of the shell's Kohn–Sham level without a hole, and its final-state part is the rest, which is negative where the hole is better screened. Satellites, multiplets and vibrations are left out.", "method": "Plane-wave PAW DFT in VASP 6.6.1, in r²SCAN, HSE06 and PBEsol, all on that one structure, with a cutoff of 450 eV, real-space projectors, Gaussian smearing of 0.05 eV, the Γ point, and the Coulomb kernel cut off across the vacuum. The PAW files are O, Zn, H and C. Each energy is the difference of two self-consistent total energies, with and without the hole (ΔSCF). The hole is spherical and has no spin, and the rest of the core is frozen. The runs have no spin. The electron leaves the slab. Our own classical correction turns the thin slab, with a hole in every cell, into a thick solid with one hole. It treats the hole as a charge in a layered dielectric (after Komsa and Pasquarello, Phys. Rev. Lett. 110, 095505, 2013), whose permittivity is the slab's own answer to a field in r²SCAN. With a hole the bands' fillings are held, with few or no empty bands, so VASP's warnings of too few bands and of their order are expected. The energy is minimised until a step gains under 3 meV, or for at most 16 steps (twice, if those still gain over 30), in PBEsol from the ground state's orbitals, and then in each other functional from the last one's. That aims at the state which grows out of the ground state, though where the hole pulls an empty level down, electrons can drift into it. Charges are Bader's, from critic2, and count the hole's own. They're only a rough guide to a shift, since a hole makes its atom's basin swell, and the border between two atoms of one element moves easily. So a species' gain of Bader electrons overstates what the hole draws from the slab, most of all where its atom is bonded to the surface. A bond here is a distance within about 0.4 Å of the sum of two covalent radii.", "scale": "The calculation gives only differences, so each functional is made to match one measured line of each element, which no shift depends on: Zn 2p3/2 at 1021.8 eV from the Fermi level in zinc (as given by the X-Ray Data Booklet), with HSE06 made to match r²SCAN on ZnMe2 gas instead; C 1s at 290.84 eV in CH4 gas (as given by Wang and Chong, 2025); O 1s at 539.9 eV in H2O gas (as given by Ozaki et al., 2016). ", "known_errors": "Our lab check was on OH, water and small molecules on oxides, half of them on TiO₂. r²SCAN missed 14 measured shifts between two lines of one element in one sample by 0.30 eV on average, or 11% of their mean size (HSE06 by 0.31 eV and PBEsol by 0.29 eV), and by 1.1 at most, and had the right sign in 14 of the 14 of 0.2 eV or more. It missed 4 distances between lines of unlike elements by 0.34 eV on average, or 0.16% (HSE06 by 0.26 eV and PBEsol by 0.53 eV), and by 0.5 at most. That met our own marks. It had no case like this one, with such a species on this sort of substrate, so these values' errors may be larger. The scale of Zn is set in a metallic crystal, and carries over to other materials less well. On such scales r²SCAN's binding energies of gases were off from measurements by -0.1 to +0.1 eV for Sn, -1.2 to -0.3 eV for Ti, -1.1 to -0.3 eV for Cr, +0.3 to +0.4 eV for Fe and +0.2 to +0.9 eV for Co (at most 0.3%), and no other element was tested. A distance between such a line and another element's has that error too, and shifts between like compounds should be surer. On the molecules by which we chose the PAW files, r²SCAN's shifts differed on average from those of all-electron PySCF, whose whole core relaxes, by 0.14 eV for Zn (6%; 3 molecules; 0.29 eV in the final-state part alone), 0.05 eV for C (1%; 10 molecules; 0.03 eV in the final-state part alone) and 0.03 eV for O (2%; 8 molecules; 0.05 eV in the final-state part alone). In tests on a few insulators and semiconductors, a line moved by 0.03 eV on average and 0.16 at most with the holes twice as far apart, at the same coverage (21 holes, in PBEsol); by 0.03 eV on average and 0.10 at most with a thicker slab (9 holes, in PBEsol); by 0.01 eV on average and 0.08 at most with a finer k-mesh (15 holes, in PBEsol); by 0.03 eV on average and 0.13 at most with a cutoff of 600 eV and exact projectors (9 holes, in r²SCAN). Between our thin slabs of one compound, the distance of the substrate's own lines from each other varies by up to about 0.4 eV (0.7 in SrTiO₃). No shift of a surface species from a free molecule was checked against measurements, and such a one also has the error of the face's vacuum level. The lines are for this coverage, and include the field of the species in the other cells. In three PBEsol tests outside metals, a quarter of the coverage moved a line by 0.14 to 0.37 eV, or 14 to 27% of the species' change to the vacuum level. A line also depends on its structure: bonds 0.02 Å shorter moved one molecule's Hf 4f by 0.22 eV.", "doubts_on_the_structure": ["Each line's atom is described by its bonds in the structure that was used."], "substrate": {"about": "Its own lines are of a hole on one atom near the clean slab's middle, which is only 5 Å under its outermost atoms, moved by their initial-state shifts to the mean of that element's atoms there.", "doubt": "This polar slab has a field of its own, which tilted the inner levels by about 0.14 eV a bilayer in a PBEsol test of one ending. That lowers the top's lines against the substrate's own by roughly 0.2 eV, which isn't taken out, and can be most of a shift.", "binding_energy_eV": {"Zn 2p3/2": {"r²SCAN": 1024.07, "HSE06": 1024.06, "PBEsol": 1024.09}, "O 1s": {"r²SCAN": 533.28, "HSE06": 533.11, "PBEsol": 533.52}}, "standard_deviation_of_those_atoms'_levels_in_r²SCAN_eV": {"Zn": 0.13, "O": 0.07}, "electronic_permittivity_in_the_slab's_middle_in_r²SCAN": 4.6, "change_of_the_vacuum_level_from_the_clean_face's_in_r²SCAN_eV": 0.77}, "lines": [{"line": "Zn 2p3/2", "atom": "Zn1", "which_is": "Zn in C2H5Zn, bonded to C, and to 2 O of the surface", "atoms_like_it_with_itself": 1, "bond_lengths_ang": {"C": [1.96], "surface O": [1.87, 2.02]}, "height_over_the_clean_face's_outermost_heavy_atom_ang": 1.2, "binding_energy_eV": {"r²SCAN": 1024.8, "HSE06": 1024.87, "PBEsol": 1024.76}, "shifts": [{"from": "the substrate's own line", "eV": {"r²SCAN": 0.73, "HSE06": 0.81, "PBEsol": 0.67}, "initial-state_part_in_r²SCAN_eV": 0.92, "final-state_part_in_r²SCAN_eV": -0.19}, {"from": "free ZnEt2's Zn bonded to 2 C", "eV": {"r²SCAN": -3.62, "HSE06": -3.54, "PBEsol": -3.61}, "initial-state_part_in_r²SCAN_eV": -2.39, "final-state_part_in_r²SCAN_eV": -1.23}], "in_r²SCAN": {"bader_charge_without_and_with_the_hole_e": [0.99, 1.54], "species'_gain_of_bader_electrons_with_the_hole": 0.27, "correction_for_the_hole's_images_already_included_eV": 3.18}}, {"line": "C 1s", "atom": "C2", "which_is": "C in C2H5Zn, bonded to 2 H, C and Zn", "atoms_like_it_with_itself": 1, "bond_lengths_ang": {"H": [1.09, 1.1], "C": [1.53], "Zn": [1.96]}, "height_over_the_clean_face's_outermost_heavy_atom_ang": 2.4, "binding_energy_eV": {"r²SCAN": 287.17, "HSE06": 287.21, "PBEsol": 287.29}, "shifts": [{"from": "free ZnEt2's C bonded to 2 H, C and Zn", "eV": {"r²SCAN": -2.28, "HSE06": -2.26, "PBEsol": -2.32}, "initial-state_part_in_r²SCAN_eV": -1.07, "final-state_part_in_r²SCAN_eV": -1.21}], "in_r²SCAN": {"bader_charge_without_and_with_the_hole_e": [-0.27, -1.13], "species'_gain_of_bader_electrons_with_the_hole": 0.21, "correction_for_the_hole's_images_already_included_eV": 3.41}}, {"line": "C 1s", "atom": "C3", "which_is": "C in C2H5Zn, bonded to 3 H and C", "atoms_like_it_with_itself": 1, "bond_lengths_ang": {"H": [1.09, 1.1, 1.1], "C": [1.53]}, "height_over_the_clean_face's_outermost_heavy_atom_ang": 2.1, "binding_energy_eV": {"r²SCAN": 288.21, "HSE06": 288.28, "PBEsol": 288.18}, "shifts": [{"from": "free ZnEt2's C bonded to 3 H and C", "eV": {"r²SCAN": -2.16, "HSE06": -2.1, "PBEsol": -2.23}, "initial-state_part_in_r²SCAN_eV": -0.86, "final-state_part_in_r²SCAN_eV": -1.3}], "in_r²SCAN": {"bader_charge_without_and_with_the_hole_e": [0.05, -1.06], "species'_gain_of_bader_electrons_with_the_hole": 0.15, "correction_for_the_hole's_images_already_included_eV": 3.39}}, {"line": "O 1s", "atom": "O4", "which_is": "surface O bonded to H and Zn, and to Zn of the species", "atoms_like_it_with_itself": 1, "bond_lengths_ang": {"H": [0.96], "Zn": [1.98], "species Zn": [2.02]}, "height_over_the_clean_face's_outermost_heavy_atom_ang": 0.6, "binding_energy_eV": {"r²SCAN": 534.73, "HSE06": 534.7, "PBEsol": 534.74}, "shifts": [{"from": "the substrate's own line", "eV": {"r²SCAN": 1.45, "HSE06": 1.58, "PBEsol": 1.22}, "initial-state_part_in_r²SCAN_eV": 0.3, "final-state_part_in_r²SCAN_eV": 1.15}], "in_r²SCAN": {"bader_charge_without_and_with_the_hole_e": [-1.27, -0.8], "correction_for_the_hole's_images_already_included_eV": 3.1}}, {"line": "Zn 2p3/2", "atom": "Zn5", "which_is": "surface Zn bonded to 4 O", "atoms_like_it_with_itself": 2, "bond_lengths_ang": {"O": [1.98, 2.01, 2.02, 2.04]}, "height_over_the_clean_face's_outermost_heavy_atom_ang": -1.2, "binding_energy_eV": {"r²SCAN": 1024.39, "HSE06": 1024.46, "PBEsol": 1024.33}, "shifts": [{"from": "the substrate's own line", "eV": {"r²SCAN": 0.32, "HSE06": 0.4, "PBEsol": 0.25}, "initial-state_part_in_r²SCAN_eV": 0.2, "final-state_part_in_r²SCAN_eV": 0.12}], "in_r²SCAN": {"bader_charge_without_and_with_the_hole_e": [1.28, 1.83], "range_of_the_like_atoms'_initial-state_shifts_from_this_one_eV": [0.0, 0.3], "correction_for_the_hole's_images_already_included_eV": 2.87}}, {"line": "O 1s", "atom": "O6", "which_is": "surface O bonded to 3 Zn, and to Zn of the species", "atoms_like_it_with_itself": 1, "bond_lengths_ang": {"Zn": [2.02, 2.11, 2.19], "species Zn": [1.87]}, "height_over_the_clean_face's_outermost_heavy_atom_ang": 0.0, "binding_energy_eV": {"r²SCAN": 532.57, "HSE06": 532.46, "PBEsol": 532.84}, "shifts": [{"from": "the substrate's own line", "eV": {"r²SCAN": -0.71, "HSE06": -0.66, "PBEsol": -0.69}, "initial-state_part_in_r²SCAN_eV": -0.59, "final-state_part_in_r²SCAN_eV": -0.12}], "in_r²SCAN": {"bader_charge_without_and_with_the_hole_e": [-1.25, -0.8], "correction_for_the_hole's_images_already_included_eV": 2.99}}], "agreement_of_the_functionals": {"shifts_whose_sign_they_agree_on": 7, "shifts_whose_sign_they_disagree_on": 0, "their_mean_span": "0.14 eV, or 9% of the shifts' mean size"}, "clean_face's_top_atoms'_binding_energies_in_r²SCAN_eV": ["O bonded to H and 3 Zn, 0.0 Å deep: 534.63", "Zn bonded to 5 O, 1.1 Å deep: 1024.53", "Zn bonded to 4 O, 1.4 Å deep: 1024.38", "O bonded to 4 Zn, 1.7 Å deep: 533.29", "O bonded to 4 Zn, 2.1 Å deep: 533.06"], "structure": {"about": "In Å, with z along the outward normal. The atoms with lines are numbered, and the rest of the species and the slab's nearest atoms follow.", "cell_ang": [[11.174, 0.0, 0.0], [-5.587, 9.677, 0.0], [0.0, 0.0, 25.0]], "atoms": ["Zn1 0.00 0.00 0.00", "C2 -1.34 0.69 1.25", "C3 -1.71 2.15 0.94", "O4 -0.09 -1.92 -0.61", "Zn5 2.18 -0.61 -2.42", "O6 1.22 0.71 -1.23", "H -2.49 2.54 1.60", "H -0.84 2.81 1.04", "H -2.07 2.26 -0.09", "H -2.23 0.06 1.18", "H -0.99 0.61 2.28", "H -0.57 -2.46 0.02", "O 0.43 -0.85 -3.31", "Zn -0.54 -2.33 -2.50", "O 3.32 0.94 -2.98", "O 3.17 -2.36 -2.80", "Zn -0.35 0.82 -2.62", "Zn 2.11 2.43 -2.24", "H 0.99 3.98 -0.24", "Zn -3.41 2.43 -2.32", "H 6.70 0.91 -0.25", "O 0.43 2.45 -3.30", "O 6.78 0.88 -1.21", "H -4.41 4.27 -0.25", "Zn 3.26 0.89 -4.97", "O -4.36 4.19 -1.20", "O -2.29 0.82 -2.94", "Zn 3.22 -2.36 -4.90", "O 1.14 4.03 -1.19", "O 2.35 -0.75 -5.65", "O 0.40 -3.90 -3.21", "Zn 0.42 -0.77 -5.22", "O -2.43 -2.38 -2.98", "O -2.30 4.01 -2.98", "Zn 5.21 0.91 -2.58"]}, "run_times": ["the ground state of a slab in VASP, in PBEsol and then r²SCAN and then HSE06, with its answer to a field (121 atoms): 2,186 s on 16 vCPUs (AMD EPYC).", "a core hole of a slab in VASP, in PBEsol and then r²SCAN and then HSE06, 6 runs (121 atoms): 1,080 to 1,977 s each on 16 vCPUs (AMD EPYC, Intel Xeon)."]}